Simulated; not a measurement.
{"formula": "Al5P3S3", "space_group": "Pmm2", "property": "orbital make-up of the electronic states", "method": {"name": "r²SCAN, with Löwdin's projections of the states", "program": "our DFT code", "known_error": "In our tests on 61 crystals, our DFT code and VASP agreed within 0.05 eV on a centre and 1 point on a share nine times in ten, but another choice of orbitals often changes a share by 10 to 60% of itself, and typically moves a centre by 0.1 eV, or by 0.3 for an early metal's d and 0.7 for a metal's p."}, "notes": ["Our DFT code projects the states on free atoms' orbitals, made orthogonal by Löwdin's method, and our own script averages over energy, so counts and shares are approximate.", "A shell's centre is the mean energy of the middle 80% of its filled states, over all its element's atoms, and its marks are the means around their 10% and 90% points. Its count includes its share of the bonds, so a formally empty shell has one too.", "Energies are from the valence-band top, and states are counted down to −17 eV. A shell may have gaps between its marks, so its centre is a mean and needn't be a level. Weight in a distant band can pull a mark far out, and the centre too.", "The shares of the highest filled and the lowest empty state are means over any states that are degenerate with them. Those within 0.3 eV can differ, since a flatter band nearby can outweigh that state.", "The rest of the states lies in shells that aren't named, such as most elements' outer s, or in no orbital, as between the atoms.", "The remaining notes are on the crystal's structure and ground state.", "The gap in r²SCAN is typically 20 to 30% too narrow, by our tests."], "structure": {"cell": {"a": 3.793, "b": 11.369, "c": 5.44}, "sites": [["Al", "1a", 0, 0, 0], ["Al", "2g", 0, 0.3432, 0.0155], ["Al", "2h", 0.5, 0.171, 0.5041], ["P", "1c", 0.5, 0, 0.2571], ["P", "2g", 0, 0.1739, 0.7588], ["S", "1b", 0, 0.5, 0.7837], ["S", "2h", 0.5, 0.336, 0.2645]], "relaxed_in": "r²SCAN", "starting_structure": "a calculated one from the Alexandria database"}, "values": {"filled_shells": {"Al 3p": {"electrons_per_atom": 1.7, "centre_eV": null, "lower_mark_eV": null, "upper_mark_eV": -1.6}, "P 3p": {"electrons_per_atom": 4.0, "centre_eV": -2.72, "lower_mark_eV": -5.4, "upper_mark_eV": -1.1}, "S 3p": {"electrons_per_atom": 4.7, "centre_eV": -2.85, "lower_mark_eV": -5.5, "upper_mark_eV": -0.9}}, "shares_within_0.3_eV_of_the_valence_band_top_percent": {"S 3p": 91, "Al 3p": 4, "P 3p": 3, "the rest": 2}, "shares_within_0.3_eV_of_the_conduction_band_bottom_percent": {"Al 3p": 58, "S 3p": 4, "P 3p": 2, "the rest": 35}, "shares_of_the_highest_filled_state_percent": {"S 3p": 92, "Al 3p": 4, "P 3p": 2, "the rest": 2}, "shares_of_the_lowest_empty_state_percent": {"Al 3p": 64, "S 3p": 2, "P 3p": 1, "the rest": 33}}, "ground_state": {"method": "r²SCAN", "program": "our DFT code", "energy_above_hull_meV_per_atom": 11, "magnetic_order": "none"}, "notes_on_the_results": {"notes": ["Part of Al 3p lies far down, among the s bands, which pull its lower mark down to −12.2 eV, and can pull its centre too, which comes out at −5.29 eV, so neither is given as a value."]}, "run_times": {"this_property": ["Our DFT code, r²SCAN single point with density of states (11 atoms, 105 k-points, 750-point k-mesh for the density of states): 15 s on 16 vCPUs (AMD EPYC)."]}}